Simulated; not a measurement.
{"formula": "PdPtF6", "space_group": "P2_1/c", "property": "relaxed structure and formation energy", "method": {"name": "r²SCAN", "program": "our DFT code", "known_error": "On oxides and halides in our tests, it missed measured formation enthalpies by 0.07 eV per atom and volumes by 1% on average. Its competing phases and elements may have used one too. Put on one zero, their energies agreed within 0.13 meV per atom in nine of ten, but about one magnetic run in fifty ended in another state."}, "notes": ["A learned potential took the relaxation's first steps, and DFT finished it. No distortion of lower symmetry was looked for, except any that an order of spins or orbitals brings, so the crystal may be unstable against one.", "The values with spin–orbit coupling rest on a further run, with no atom moved and the spins started along c. All the others leave it out. In our tests on six compounds, our DFT code and VASP differed by 0.01 eV per atom on average in the coupling's effect on the formation energy.", "The hull is built from a list of measured and predicted phases of these elements, in the same method. Most of those were relaxed by a learned potential and then loosely by DFT, which in a few left the potential's cell as it was.", "In our tests the cohesive energies of 22 transition metals missed by 0.4 eV per atom on average, and a compound carries its elements' errors in proportion.", "A label such as F1 counts that element's sites, in the structure's order.", "The formation energy is relative to fcc Pd (ferromagnetic in r²SCAN, unlike the real metal; the moments lower that metal by about 10 meV per Pd atom), fcc Pt and F₂ molecules.", "r²SCAN can choose the wrong magnetic order, or give one to a crystal that really has none."], "caution": "Some of these results are doubtful; see the notes after them.", "structure": {"cell": {"a": 5.101, "b": 5.581, "c": 9.1, "beta": 123.21}, "sites": [["Pd", "2a", 0, 0, 0], ["Pt", "2d", 0.5, 0, 0.5], ["F", "4e", 0.1112, 0.165, 0.4284], ["F", "4e", 0.2836, 0.6931, 0.4306], ["F", "4e", 0.4106, 0.0458, 0.2642]], "relaxed_in": "r²SCAN", "before_relaxation": {"source": "a calculated one from the Alexandria database", "space_group": "P2_1/c", "cell": {"a": 5.25, "b": 5.64, "c": 9.326, "beta": 123.68}, "sites": [["Pd", "2a", 0, 0, 0], ["Pt", "2d", 0.5, 0, 0.5], ["F", "4e", 0.117, 0.1692, 0.4305], ["F", "4e", 0.2781, 0.6938, 0.4325], ["F", "4e", 0.4037, 0.041, 0.2634]]}}, "values": {"formation_energy_eV_per_atom": -1.513, "energy_above_hull_meV_per_atom": 11, "cohesive_energy_eV_per_atom": 3.39, "band_gap_eV": 1.46, "gap_is_direct": false, "least_direct_gap_eV": 1.7, "density_g_per_cm3": 6.37, "volume_Å3_per_atom": 13.55, "magnetic_order": "ferromagnetic", "kind_of_order_is_decided_in_this_method": true, "net_moment_μB_per_formula_unit": 2.0, "formation_energy_with_spin_orbit_eV_per_atom": -1.532, "band_gap_with_spin_orbit_eV": 1.39, "dimensions_of_bonding": 3, "is_polar": false, "nearest_neighbours_Å": {"Pt–F": 1.95, "Pd–F": 2.16}, "neighbours": {"Pd": "6 F (4 at 2.16 and 2 at 2.17 Å) [PdF₆ octahedron]", "Pt": "6 F at 1.95 Å [PtF₆ octahedron]", "F1": "1 Pt at 1.95 Å and 1 Pd at 2.16 Å (Pt–F–Pd 134°)", "F2": "1 Pt at 1.95 Å and 1 Pd at 2.16 Å (Pt–F–Pd 134°)", "F3": "1 Pt at 1.95 Å and 1 Pd at 2.17 Å (Pt–F–Pd 135°)"}, "shortest_distances_of_other_pairs_Å": {"Pd–Pt": 3.78}, "lowest_mixture_of_other_formulas": [{"formula": "PtF4", "space_group": "Fdd2", "share_of_atoms": 0.625, "formation_energy_eV_per_atom": -1.44, "structure_is_from": "the Materials Project"}, {"formula": "PdF2", "space_group": "Pa-3", "share_of_atoms": 0.375, "formation_energy_eV_per_atom": -1.412, "structure_is_from": "the Materials Project"}], "energy_above_that_mixture_meV_per_atom": -83}, "measured": ["Measured on PdPtF6 (LiSbF6 type, R-3): saturation moment per atom 0.212 μB (4.2 K, magnetization vs 1/H).", "Measured on PdPtF6 (phase not stated): saturation moment per atom 0.212 μB (4.2 K).", "Measured on PdPtF6 (R-3): volume 13.11 Å³/atom (diffraction)."], "notes_on_the_results": {"notes": ["Through its 6 F, Pd shares corners with 6 Pt. Through its 6 F, Pt shares corners with 6 Pd.", "The crystal lies 11 meV per atom above another structure of this formula, a measured one (COD 1538920) in space group R-3. That structure has a formation energy of −1.524 eV per atom and 13.1 Å³ per atom, and is listed with 8 atoms in its primitive cell. On its own mesh of k-points, that structure's gap is 1.5 eV in r²SCAN (a full calculation may find another magnetic order, and a gap that differs by about 1 eV).", "The PdF₂ in the mixture lies 2 meV per atom below its usual form, which is in space group P4_2/mnm (COD 2310524).", "The band gap runs from the top of the valence bands at Γ in the majority spin to the bottom of the conduction bands at the zone-boundary point k = (0.5, 0.5, −0.5) in the other. The least direct gap within one spin lies at Γ. Here k is in the reciprocal axes of the conventional cell.", "Without a U, the gap in r²SCAN of a compound with moments on an open d shell can be several times too narrow."]}, "run_times": {"relaxation_and_ground_state": ["The learned potential PET-MAD, first guess at the structure, which DFT may not use (16 atoms): 14 s on 4 vCPUs (AMD EPYC).", "Our DFT code, r²SCAN single point, 7 runs (16 atoms): from 12 s (54 k-points, light settings) to 17 s (48 k-points, spin-polarised) on 4 vCPUs (AMD EPYC), summing to 1.7 min.", "Our DFT code, r²SCAN single point, 10 runs (spin-polarised): from 10 s (16 atoms, 54 k-points, light settings) to 25 s (16 atoms, 180 k-points) on 16 vCPUs (AMD EPYC), summing to 2.7 min.", "Our DFT code, r²SCAN relaxation (16 atoms, 48 k-points, spin-polarised, 7 steps): 14 s on 16 vCPUs (AMD EPYC).", "Our DFT code, r²SCAN single point with band energies, 2 runs (16 atoms, 180 k-points, spin-polarised): 16 s (bands at 21 k-points) and 26 s (bands at 114 k-points) on 16 vCPUs (AMD EPYC).", "Our DFT code, r²SCAN single point with band energies (16 atoms, 36 k-points, bands at 16 k-points, spin-polarised): 20 s on 4 vCPUs (AMD EPYC).", "Our DFT code, r²SCAN+SOC single point with band energies (16 atoms, 36 k-points, bands at 16 k-points): 33 s on 16 vCPUs (AMD EPYC).", "Together these used 76 vCPU-minutes."]}}